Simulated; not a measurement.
{"formula": "AgSbF6", "space_group": "Fm-3m", "property": "elastic stiffness", "method": {"name": "r²SCAN, from the stresses under strains of about 1% with the atoms relaxed, at 0 K", "program": "dft", "known_error": "In our tests of r²SCAN on semiconductors and insulators without moments, the bulk modulus was typically 6% from the measured one (167 crystals), and the shear modulus 4%, mostly too high (57)."}, "notes": ["The constants are the independent ones, in Voigt's notation.", "The first three moduli are a polycrystal's, as Hill's means of Reuss's and Voigt's bounds, and they give the sound speeds and the Debye temperature. The hydrostatic bulk modulus is a single crystal's, in the limit of zero pressure. The minimum conductivity is Cahill's estimate of what vibrations alone would carry in the same solid fully disordered, at high temperature, and isn't the crystal's.", "An elastically stable crystal can still have unstable vibrations.", "The values leave out spin–orbit coupling.", "The remaining notes are on the crystal's structure and ground state.", "r²SCAN puts Cu's and Ag's filled d levels too high, so such a compound's gap is typically 1 to 2 eV too narrow, and can close."], "caution": "Some of these results are doubtful; see the notes after them.", "values": {"bulk_modulus_GPa": 31.1, "shear_modulus_GPa": 6.0, "young_modulus_GPa": 16.9, "poisson_ratio": 0.41, "elastically_stable": true, "elastic_constants_GPa": {"C11": 62.8, "C12": 15.3, "C44": 1.1}, "density_g_per_cm3": 3.54, "hydrostatic_bulk_modulus_GPa": 31.1, "bulk_modulus_bounds_GPa": [31.1, 31.1], "shear_modulus_bounds_GPa": [1.8, 10.2], "universal_anisotropy_index": 23, "bulk_over_shear_modulus": 5.2, "young_moduli_along_x_y_z_GPa": [56.8, 56.8, 56.8], "linear_compressibilities_along_x_y_z_per_TPa": [10.7, 10.7, 10.7], "longitudinal_sound_speed_km_per_s": 3.32, "transverse_sound_speed_km_per_s": 1.3, "mean_sound_speed_km_per_s": 1.47, "debye_temperature_K": 161, "minimum_lattice_thermal_conductivity_W_per_m_K": 0.45}, "measured": ["Measured on AgSbF6 (KSbF6 type, cubic, Ia-3): density 4.75 g/cm³ (pycnometry)."], "structure": {"cell": {"a": 8.64}, "sites": [["Ag", "4a", 0, 0, 0], ["Sb", "4b", 0.5, 0.5, 0.5], ["F", "24e", 0.2802, 0, 0]], "relaxed_in": "r²SCAN", "starting_structure": "a calculated one from the Open Quantum Materials Database"}, "ground_state": {"method": "r²SCAN", "program": "dft", "energy_above_hull_meV_per_atom": 19, "magnetic_order": "none"}, "notes_on_the_results": {"notes": ["The crystal is so anisotropic that its polycrystal's shear modulus, and what follows from that, is only a rough guide.", "Its softest strain costs so little that a small error could make it unstable, so the shear modulus, and all that follows from that, is rough.", "The remaining notes are on the crystal's structure and ground state.", "The crystal lies 19 meV per atom above another structure of this formula, a measured one (COD 1509330) in space group Ia-3."]}, "run_times": {"this_property": ["r²SCAN relaxation in a fixed cell for the elastic constants, 3 runs (8 atoms, 5×5×5 k-mesh): from 8 s (1 step) to 27 s (3 steps) on 4 vCPUs (Intel Xeon), summing to 59 s."]}}